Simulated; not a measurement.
{"formula": "In5Ga2Sn4", "space_group": "C2/m", "property": "optical response and colour of a metal", "method": {"name": "r²SCAN", "program": "dft", "known_error": "In our tests on 21 metals, its reflectance near 633 nm missed the measured one by 4 percentage points in the median, but by 19 to 28 in copper, TiN and AuAl₂, and in an earlier test by 38 in VN."}, "notes": ["The spectrum is that of independent particles, without local fields or spin–orbit coupling. The free electrons' damping isn't calculated, but taken as 0.1 eV. The transitions between bands are smeared by 0.1 eV, and their lifetimes, which would smooth peaks and dips, are left out.", "A reflectance is a flat surface's at normal incidence, and the colour is that of its mirror reflection in daylight. They and ε are means over polarisations. The film is free-standing and has that mean ε, and the sunlight is AM1.5G. The sphere is far smaller than the wavelength, and a value for a range is a mean over photon energy.", "The lowest plasmon is taken as the first energy at which ε₁ rises through zero with an ε₂ under 2, or under 5 if that zero is sharp. The strongest peak of energy loss can lie far higher. Over 8 eV ε₁ often grazes zero, so the plasmon can be many eV wide, and another zero could have counted. Its energy hasn't been tested against measurement.", "The remaining notes are on the crystal's structure and ground state.", "r²SCAN puts grey tin, the reference for Sn, about 0.1 eV per atom too far below white tin, the metal (against the real difference in Mehl et al., arXiv:2010.07168). So a metal's formation energy can be about 0.1 eV too high for each Sn atom, as our fit to measured intermetallics also finds, with a wide scatter. That changes its energy above the hull only where elemental Sn is a competing phase."], "values": {"unscreened_plasma_energy_of_free_electrons_eV": 6.8, "least_unscreened_plasma_energy_over_polarisations_eV": 6.6, "polarisation_of_plasmon_and_onset": "none, as they are those of the mean ε", "lowest_plasmon_eV": 12.34, "interband_onset_eV": null, "reflectance_percent": {"450 nm": 86, "550 nm": 85, "633 nm": 85, "650 nm": 85}, "permittivity_at_633_nm": {"ε1": -39, "ε2": 25}, "interband_ε2": {"0.5 eV": 215, "0.75 eV": 123, "1 eV": 85, "1.25 eV": 57, "1.5 eV": 42, "2 eV": 23, "3 eV": 7.2, "5 eV": 1.7}, "plasmonic_quality_−ε1/ε2_at_633_nm": 1.6, "colour_CIELAB": {"L*": 94, "a*": 0, "b*": 0, "C*": 0}, "sunlight_absorbed_by_an_opaque_piece_percent": 14, "daylight_through_a_10_nm_film_percent": 12, "width_of_hyperbolic_range_eV": 0.0, "absorption_of_a_small_sphere_in_water_um2_per_um3": {"400 to 700 nm": 4.8, "700 to 1350 nm": 1.3}, "mean_interband_ε2_from_800_to_2500_nm": 93}, "structure": {"cell": {"a": 19.847, "b": 3.241, "c": 9.012, "beta": 102.26}, "sites": [["In", "2a", 0, 0, 0], ["In", "4i", 0.3173, 0, 0.0909], ["In", "4i", 0.3734, 0, 0.7979], ["Ga", "4i", 0.0868, 0, 0.456], ["Sn", "4i", 0.2222, 0, 0.6306], ["Sn", "4i", 0.4656, 0, 0.3038]], "relaxed_in": "r²SCAN", "starting_structure": "a calculated one from the Alexandria database"}, "ground_state": {"method": "r²SCAN", "program": "dft", "energy_above_hull_meV_per_atom": 94, "magnetic_order": "none"}, "notes_on_the_results": {"notes": ["The free electrons' plasma energy is 6.80 eV (7.1 at 23° from c, 6.7 along b and 6.6 at 11° from a). With the transitions between bands, the lowest plasmon lies at 12.34 eV, where the mean ε₁ rises through zero and ε₂, with the free electrons' part, is 0.14.", "The mean ε₂ of the transitions between bands is already over 1 at 0.3 eV, the lowest energy that is looked at, so no onset is given. A clear window, in which it stays under 1 just above the plasmon, is looked for only where the plasmon lies under 5 eV.", "At 633 nm, depending on the polarisation, the reflectance runs from 84 to 86%, a contrast of 2 points.", "The absorption of a small sphere of it in water has no strong, clear peak between 0.5 and 5 eV, but rises to 81 μm² per μm³ by 5 eV. The sphere's plasmon needs ε₁ near −3.5 and a small ε₂."]}, "run_times": {"this_property": ["r²SCAN single point with independent-particle optics (11 atoms, 240 k-points, 120-point k-mesh for the optics, 156 bands, k·p interpolation between the k-points): 77 s on 16 vCPUs (Intel Xeon)."]}}